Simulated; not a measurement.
{"reaction": "[Sr(C₃H₃O₄)(H₂O)₆]⁺ + H₂O ⇌ [Sr(C₃H₂O₄)(H₂O)₇] + H⁺", "what": "Loss of a proton from Sr(II) with 1 × malonate, at a net charge of +1", "ligand": {"name": "malonate", "as_a_neutral_molecule": "C₃H₄O₄", "SMILES_without_its_movable_protons,_and_with_its_donors_numbered": "[O-:1]C(=[O:2])CC([O-:3])=[O:4]"}, "about": "An equilibrium in water at 25 °C and infinite dilution, of the sort that decides what wet etches, cleans and polishes dissolve and keep in solution. A complex here has one central atom, and is given in its lowest form found, with whatever number of bound waters that has. Ions and ligands are crossed to fill series, so many of these species would really precipitate, polymerise or react further, or form too slowly to be seen, and none of that is considered.", "series": ["Loss of a proton from M(II) with 1 × malonate, at a net charge of +1", "Loss of a proton from Sr(II) with 1 × L, at a net charge of +1", "Loss of a proton from Sr(II) with n × malonate, at a net charge of +3 − 2n", "Loss of a proton from Sr(II) with 1 × malonate, at a net charge of q"], "method": {"solvent": "There are two models of the water, both inside a continuum. The fuller one gives each solute 12 explicit outer waters, beyond any that are bound to its centre. The other has no outer waters. The continuum has no hydrogen bonds, and hydrates small or highly charged ions too weakly, so without outer waters a reaction that neutralises charge is often too favourable by many powers of ten.", "structures": "The learned potential OrbMol-v2, with a cheap continuum and corrections from DFT, searched the number of bound waters, the donors, the protons' places, the shape and the conformation. The lowest forms were then relaxed in B3LYP-D4 by PySCF, in C-PCM water with SMD's radii, with def2-SVP on H to F, def2-TZVP on heavier atoms (less the main groups' f functions), and diffuse functions on N, chalcogens and halogens. They were ranked by their free energy in ωB97M-V, the main method, less 8 kJ/mol for each bound water, which is our estimate of its gain from outer waters. The lowest was given outer waters, as were any close second and any likely form with one or two more bound waters, which may last only among outer ones. The lowest of those was then taken, by that method and the potential's vibrations, or by DFT's own where those were in doubt. It's used in every method. The model with no outer waters uses the form from which that cluster was begun, which needn't be its own lowest. Except under its clusters, a species is described below as it is with no outer waters.", "outer_waters": "The learned potential searched about 250 arrangements of the outer waters on that form, and B3LYP-D4 relaxed the whole of the likeliest cluster in which the solute keeps its protons and ligands. Its vibrations are from one-sided differences of DFT's forces, less the potential's estimate of their anharmonic error. A solute X has the chemical potential of X(H₂O)₁₂, less that of (H₂O)₁₂ at a twelfth of the liquid's concentration. One minimum so stands for the liquid's many arrangements. Bound waters may come off as it relaxes, which leaves more than 12 outer ones, and those further ones are subtracted at water's own chemical potential. The solute's conformation isn't searched again among the waters, so it may keep an inner hydrogen bond that they would really open. A free ligand, or an ion with only water's ligands, usually has the mean of two or three independent searches. Any CCSD(T) value with outer waters is ωB97M-V's, plus what CCSD(T) changes in the reaction without them, in which each proton is for this counted as H₃O⁺ less H₂O. There is none if a species has another form among the waters.", "free_energies": "All methods share the terms for nuclear motion: a rigid rotor with B3LYP-D4's unscaled harmonic vibrations, from differences of its forces, with Grimme's free-rotor entropy for modes under about 100 cm⁻¹. Small imaginary wavenumbers, which waters' nearly free turns often give, count as real. The terms include the spin's multiplicity and the symmetry number, which for a complex and its clusters is that of its donors on the nearest ideal polyhedron, halved if it's chiral and its ligand isn't. A linear complex has the whole molecule's, if that is larger. Other forms, conformers and orbital degeneracy aren't counted. Solutes are at 1 mol/L, and water is the pure liquid.", "energies": "Final energies are single points by PySCF, in the def2-TZVPD basis with density fitting, in SMD's continuum of water at 25 °C, with SMD18's radii for Br and I and at least 2 Å for each metal. Elements past Kr have def2's scalar-relativistic core potentials, and there is no other relativity, no spin–orbit coupling and no counterpoise correction. The second continuum is C-PCM, with 1.2 times the van der Waals radii (1.32 Å for H, and at least 2.4 Å for metals) and no surface tensions. The values in a vacuum are on the same structures. There most ions with two or more negative charges don't bind their last electrons, which only the basis holds in.", "water": "With outer waters, a water molecule's chemical potential is the step from (H₂O)₁₂ to (H₂O)₁₃, by the means of about 16 searches of each. Without them, it's that of one molecule in the continuum, at 55.34 mol/L.", "protons": "With outer waters, the proton's chemical potential is calculated, as the step from (H₂O)₁₂ to H⁺(H₂O)₁₂. Without them it isn't calculated: its hydration free energy is −1112.5 kJ/mol, which Tissandier and colleagues derived from measurements (as given by Kelly, Cramer and Truhlar, J. Phys. Chem. B 111, 408).", "properties": "Charges, spins and Wiberg's bond orders are of ωB97M-V's orbitals in SMD, in intrinsic atomic orbitals that are built on the free atoms' Hartree–Fock orbitals. The frontier levels are that calculation's too, where the lowest empty one is often a diffuse state, and the dipole is about the centre of mass.", "tests": "Of 464 species that were searched again with twice the starts, 13 came out over 14 kJ/mol lower with outer waters, which is 2.5 powers of ten in a constant, and 13 as much higher. The largest fall was 25 kJ/mol. Of 925 searches of outer waters on ions that had several, 1 ended over 25 kJ/mol above their middle one, or the lower of two. Such a stray is left out, but wouldn't be noticed in a complex with a ligand, which nearly always has only one. In 189 reactions with no outer waters, ωB97M-V/def2-QZVPPD was 2.9 kJ/mol from the main method on average (4.2% of their free energies' mean size). In 189 reactions with no outer waters, ωB97M-V by Psi4 was 0.9 kJ/mol from the main method on average (1.3% of their free energies' mean size).", "runs": "The runs below include those on rival forms, whose warnings needn't apply to the forms that are used."}, "results": [{"model": "with 12 outer waters", "equation": "[Sr(C₃H₃O₄)(H₂O)₆]⁺ + H₂O ⇌ [Sr(C₃H₂O₄)(H₂O)₇] + H⁺", "known_error": "Against 183 pKa values of complexes and oxoacids that were measured, or follow from measured constants, ωB97M-V's values with 12 outer waters were 1.6 powers of ten off on average (26% of their mean size), with a mean error of −0.3. The other methods' average misses were: PBE0-D3(BJ) 2.2, r²SCAN-D4 2.6, CCSD(T) 2.1 (on 81). Between like-charged cases that differ only in the ion or the ligand, the 1548 changes were off by 55% of their measured mean size, and 90% of the 1221 of a power of ten or more had the right sign. Within one oxidation state, the 563 changes were off by 80% of their measured mean size, and 85% of the 362 of a power of ten or more had the right sign. The check of ωB97M-V, whose marks were 2 powers of ten, 50% and 85%, was missed. For the 50 with this case's charges, the mean error was −0.1, with a standard deviation of 2.5. For the 4 with this ion, the mean error was +0.3. Too few have this ligand to give an error for those.", "scatter": "Independent searches of one solute's outer waters scatter by about 6 kJ/mol, which here is a standard deviation of about 1.4 in the value.", "pKa": {"ωB97M-V": 2.9, "PBE0-D3(BJ)": 2.1, "r²SCAN-D4": 1.4}, "agreement": "The 3 methods agree in sign, and span 1.5, or 52% of ωB97M-V's value. They share the structures and the model of the water, whose errors aren't in that spread."}, {"model": "with no outer waters", "equation": "[Sr(C₃H₃O₄)(H₂O)₆]⁺ + H₂O ⇌ [Sr(C₃H₂O₄)(H₂O)₇] + H⁺", "known_error": "Against 184 pKa values of complexes and oxoacids that were measured, or follow from measured constants, ωB97M-V's values with no outer waters were 3.7 powers of ten off on average (61% of their mean size), with a mean error of −1.6. The other methods' average misses were: PBE0-D3(BJ) 3.7, r²SCAN-D4 3.6, LC-ωPBE-D3(BJ) 3.8, CCSD(T) 4.3 (on 98). Between like-charged cases that differ only in the ion or the ligand, the 1583 changes were off by 91% of their measured mean size, and 87% of the 1256 of a power of ten or more had the right sign. Within one oxidation state, the 564 changes were off by 118% of their measured mean size, and 85% of the 363 of a power of ten or more had the right sign. The check of ωB97M-V, whose marks were 2 powers of ten, 50% and 85%, was missed. For the 50 with this case's charges, the mean error was −2.6, with a standard deviation of 3.1. For the 4 with this ion, the mean error was −0.3. Too few have this ligand to give an error for those.", "pKa": {"ωB97M-V": 5.8, "PBE0-D3(BJ)": 8.5, "r²SCAN-D4": 6.9, "LC-ωPBE-D3(BJ)": 9.6}, "agreement": "The 4 methods agree in sign, and span 3.8, or 66% of ωB97M-V's value. They share the structures and the model of the water, whose errors aren't in that spread.", "in_another_continuum": {"ωB97M-V in C-PCM": 6.6}}], "free_energy's_parts_kJ_per_mol": {"ωB97M-V energy in a vacuum": 1065.2, "ωB97M-V SMD solvation": 86.3, "the protons' cited hydration": -1112.5, "B3LYP-D4 nuclear motion, with spin and symmetry": -5.7, "total with no outer waters": 33.3, "ωB97M-V change to the model with outer waters": -16.7, "total with 12 outer waters": 16.6}, "species": [{"species": "[Sr(C₃H₃O₄)(H₂O)₆]⁺", "spin": "singlet", "coordination_number": 8, "shape": "dodecahedral", "bonds_to_the_centre": [{"donor": "carboxyl O of C₃H₃O₄", "B3LYP-D4_lengths_Å": [2.656, 2.679], "ωB97M-V_bond_orders": [0.06, 0.05]}, {"donor": "H₂O", "B3LYP-D4_lengths_Å": [2.587, 2.605, 2.606, 2.611, 2.621, 2.623], "ωB97M-V_bond_orders": [0.05, 0.05, 0.05, 0.05, 0.05, 0.05]}], "ωB97M-V_charges_e": {"Sr": 1.78, "C₃H₃O₄": -0.93, "H₂O, on average": 0.03}, "the_ligands'_movable_protons_are_on": {"carboxyl O": 1}, "most_positive_proton": {"on": "O", "ωB97M-V_charge_e": 0.426, "B3LYP-D4_bond_length_Å": 0.969}, "ωB97M-V_levels_eV": {"highest filled": -10.263, "lowest empty": 0.312}, "ωB97M-V_dipole_D": 21.8, "ωB97M-V_SMD_solvation_energy_kJ_per_mol": -400.2, "B3LYP-D4_zero_point_energy_kJ_per_mol": 536.1, "symmetry_number": 1, "searched": {"relaxations by the learned potential": 220, "constitutions ranked by DFT": 32, "forms that DFT began to relax": 9}, "other_forms": [{"form": "[Sr(C₃H₃O₄)(H₂O)₇]⁺", "spin": "singlet", "shape": "square antiprismatic", "donors": {"carboxyl O of C₃H₃O₄": 1, "H₂O": 7}, "the_ligands'_movable_protons_are_on": {"carboxyl O": 1}, "free_energy_above_it_with_no_outer_waters_kJ_per_mol": {"ωB97M-V": 4.3, "PBE0-D3(BJ)": 1.6, "r²SCAN-D4": 1.0, "LC-ωPBE-D3(BJ)": 5.7}}, {"form": "[Sr(C₃H₃O₄)(H₂O)₅]⁺", "spin": "singlet", "shape": "pentagonal bipyramidal", "donors": {"carboxyl O of C₃H₃O₄": 2, "H₂O": 5}, "the_ligands'_movable_protons_are_on": {"carboxyl O": 1}, "free_energy_above_it_with_no_outer_waters_kJ_per_mol": {"ωB97M-V": 6.5, "PBE0-D3(BJ)": 3.2, "r²SCAN-D4": 8.8, "LC-ωPBE-D3(BJ)": 1.8}}], "B3LYP-D4_harmonic_wavenumbers_cm⁻¹": "16 21 22 26 42 45 52 56 68 71 77 80 83 84 94 102 113 118 122 134 139 144 145 155 181 186 191 202 209 218 228 233 237 245 275 317 325 339 359 364 378 387 429 441 472 666 673 761 911 954 961 995 1208 1277 1303 1340 1445 1486 1574 1576 1577 1582 1583 1585 1605 1746 2724 3068 3118 3766 3767 3768 3769 3770 3771 3843 3843 3844 3847 3848 3850", "B3LYP-D4_atoms_Å": "Sr 0.000 0.000 0.000; O 1.317 0.785 2.197; C 1.253 2.023 1.888; O 0.682 2.423 0.847; C 1.903 3.048 2.809; C 2.510 2.562 4.115; O 2.984 3.344 4.927; O 2.516 1.261 4.336; H 1.169 3.834 3.044; H 2.703 3.553 2.242; O -1.205 -1.778 -1.442; O -1.990 1.310 -1.097; O 0.225 -2.288 1.259; O -1.935 0.007 1.746; O 0.800 0.904 -2.315; O 2.482 -0.683 -0.397; H 2.054 0.817 3.536; H -1.012 -2.728 -1.420; H -1.599 -1.616 -2.313; H -2.903 1.158 -0.806; H -1.927 2.270 -1.221; H -0.551 -2.694 1.675; H 0.941 -2.406 1.903; H -2.513 0.780 1.846; H -1.782 -0.309 2.650; H 0.261 1.522 -2.833; H 1.717 1.179 -2.470; H 2.802 -1.062 -1.231; H 3.006 -1.118 0.294", "forms_compared_with_outer_waters": {"about": "Each is from its own search, and as DFT left it. Their free energies are by ωB97M-V and the learned potential's vibrations, and are unsure by about 10 kJ/mol. ", "forms": [{"form": "[Sr(C₃H₃O₄)(H₂O)₆]⁺", "spin": "singlet", "shape": "square antiprismatic", "donors": {"carboxyl O of C₃H₃O₄": 2, "H₂O": 6}, "the_ligands'_movable_protons_are_on": {"carboxyl O": 1}, "free_energy_kJ_per_mol": 0}, {"form": "[Sr(C₃H₃O₄)(H₂O)₇]⁺", "spin": "singlet", "shape": "square antiprismatic", "donors": {"carboxyl O of C₃H₃O₄": 1, "H₂O": 7}, "the_ligands'_movable_protons_are_on": {"carboxyl O": 1}, "free_energy_kJ_per_mol": 14}]}, "its_clusters_with_outer_waters": [{"hydrogen_bonds_given_to_the_outer_waters": 12, "hydrogen_bonds_taken_from_them": 5, "ωB97M-V_charge_on_them_e": 0.46, "B3LYP-D4_bonds_to_the_centre_Å": {"carboxyl O of C₃H₃O₄": [2.624, 2.747], "H₂O": [2.572, 2.634, 2.639, 2.64, 2.687, 2.687]}, "ωB97M-V_chemical_potential_less_that_with_no_outer_waters_kJ_per_mol": 8.3}], "the_first_cluster's_B3LYP-D4_atoms_Å": "Sr 0.000 0.000 0.000; O 0.792 0.529 2.445; C 1.027 1.776 2.267; O 0.745 2.356 1.199; C 1.670 2.555 3.408; C 2.100 1.773 4.640; O 2.700 2.299 5.563; O 1.774 0.488 4.669; H 0.954 3.326 3.742; H 2.542 3.105 3.023; O -0.192 -2.013 -1.769; O -1.826 0.688 -1.777; O -0.581 -2.148 1.506; O -2.262 0.509 1.250; O 1.382 1.276 -1.754; O 2.344 -1.179 0.282; H 1.307 0.283 3.744; H -0.903 -2.615 -1.456; H -0.499 -1.644 -2.629; H -2.624 0.164 -1.543; H -1.551 0.364 -2.660; H -1.072 -1.843 2.305; H 0.251 -2.552 1.840; H -2.956 0.050 0.725; H -2.268 0.066 2.126; H 1.670 0.814 -2.572; H 2.173 1.769 -1.429; H 2.593 -1.631 -0.554; H 2.283 -1.891 0.964; O 2.454 -2.362 -2.234; H 1.480 -2.461 -2.094; H 2.790 -3.245 -2.450; O -2.216 -3.241 -0.350; H -1.660 -3.011 0.438; H -2.481 -4.166 -0.240; O 3.531 2.622 -0.678; H 4.302 2.676 -1.263; H 3.789 1.981 0.032; O -6.503 -1.136 -0.870; H -6.928 -1.545 -0.100; H -6.780 -1.687 -1.619; O 1.939 -3.003 2.280; H 2.380 -2.671 3.105; H 2.222 -3.924 2.178; O 4.006 0.759 1.265; H 4.912 0.418 1.282; H 3.457 0.016 0.911; O -3.755 -0.915 -0.600; H -3.357 -1.812 -0.535; H -4.727 -1.038 -0.698; O -2.044 -1.052 3.566; H -2.837 -1.533 3.848; H -1.574 -0.798 4.400; O -0.739 -0.319 5.862; H -0.636 -1.051 6.490; H 0.173 -0.054 5.635; O 2.017 -0.282 -3.969; H 2.672 -0.099 -4.659; H 2.331 -1.083 -3.484; O -0.707 -0.540 -4.050; H 0.259 -0.412 -4.204; H -1.079 -0.857 -4.886; O 3.159 -2.018 4.520; H 2.837 -1.109 4.678; H 4.113 -1.924 4.378"}, {"species": "[Sr(C₃H₂O₄)(H₂O)₇]", "spin": "singlet", "coordination_number": 8, "shape": "square antiprismatic", "bonds_to_the_centre": [{"donor": "carboxyl O of C₃H₂O₄", "B3LYP-D4_lengths_Å": [2.547], "ωB97M-V_bond_orders": [0.06]}, {"donor": "H₂O", "B3LYP-D4_lengths_Å": [2.625, 2.628, 2.633, 2.633, 2.642, 2.643, 2.663], "ωB97M-V_bond_orders": [0.05, 0.05, 0.05, 0.05, 0.05, 0.05, 0.05]}], "ωB97M-V_charges_e": {"Sr": 1.78, "C₃H₂O₄": -1.72, "H₂O, on average": -0.01}, "most_positive_proton": {"on": "O", "ωB97M-V_charge_e": 0.423, "B3LYP-D4_bond_length_Å": 0.97}, "ωB97M-V_levels_eV": {"highest filled": -9.622, "lowest empty": 0.386}, "ωB97M-V_dipole_D": 32.17, "ωB97M-V_SMD_solvation_energy_kJ_per_mol": -344.7, "B3LYP-D4_zero_point_energy_kJ_per_mol": 575.8, "symmetry_number": 1, "searched": {"relaxations by the learned potential": 660, "constitutions ranked by DFT": 79, "forms that DFT began to relax": 15}, "other_forms": [{"form": "[Sr(C₃H₂O₄)(H₂O)₆]", "spin": "singlet", "shape": "square antiprismatic", "donors": {"carboxyl O of C₃H₂O₄": 2, "H₂O": 6}, "free_energy_above_it_with_no_outer_waters_kJ_per_mol": {"ωB97M-V": -4.5, "PBE0-D3(BJ)": 2.2, "r²SCAN-D4": 1.9, "LC-ωPBE-D3(BJ)": -3.9}}, {"form": "[Sr(C₃H₂O₄)(H₂O)₆]", "spin": "singlet", "shape": "capped trigonal prismatic", "donors": {"carboxyl O of C₃H₂O₄": 1, "H₂O": 6}, "free_energy_above_it_with_no_outer_waters_kJ_per_mol": {"ωB97M-V": 4.6, "PBE0-D3(BJ)": 2.2, "r²SCAN-D4": 6.2, "LC-ωPBE-D3(BJ)": 0.2}}], "B3LYP-D4_harmonic_wavenumbers_cm⁻¹": "4i 18 30 50 52 59 63 69 74 77 80 89 90 92 97 104 116 122 144 155 161 163 176 178 182 191 192 207 211 216 220 225 227 231 235 260 294 305 345 347 360 366 408 462 464 481 512 577 652 690 700 825 855 879 938 971 976 1159 1273 1357 1412 1460 1558 1570 1576 1578 1578 1580 1593 1601 1616 3066 3142 3189 3348 3414 3768 3768 3770 3770 3820 3821 3823 3845 3846 3848 3849", "B3LYP-D4_atoms_Å": "Sr 0.000 0.000 0.000; O -0.720 -1.101 -2.181; C -1.452 -0.584 -3.075; O -1.214 0.533 -3.618; C -2.717 -1.328 -3.490; C -3.944 -0.917 -2.654; O -5.048 -0.830 -3.236; O -3.776 -0.714 -1.406; H -2.934 -1.156 -4.551; H -2.573 -2.408 -3.327; O 2.539 0.574 0.395; O 1.279 -2.293 -0.115; O -2.010 -1.689 0.447; O -2.237 1.331 -0.456; O 0.288 -0.641 2.529; O 0.697 1.559 -2.016; O 0.047 2.288 1.302; H -2.502 -1.667 1.280; H 3.110 0.725 -0.375; H -2.892 0.688 -0.820; H 0.608 2.520 -1.935; H 0.056 -0.018 3.236; H 0.731 2.489 1.960; H 1.943 -2.559 0.539; H -2.690 1.773 0.278; H -0.757 2.712 1.638; H 0.020 -1.510 2.865; H 0.787 -3.104 -0.316; H -2.670 -1.450 -0.251; H 3.080 0.049 1.005; H 0.026 1.280 -2.700", "forms_compared_with_outer_waters": {"about": "Each is from its own search, and as DFT left it. Their free energies are by ωB97M-V and B3LYP-D4's vibrations, since the learned potential's were in doubt here.", "forms": [{"form": "[Sr(C₃H₂O₄)(H₂O)₇]", "spin": "singlet", "shape": "dodecahedral", "donors": {"carboxyl O of C₃H₂O₄": 1, "H₂O": 7}, "free_energy_kJ_per_mol": 0}, {"form": "[Sr(C₃H₂O₄)(H₂O)₆]", "spin": "singlet", "shape": "square antiprismatic", "donors": {"carboxyl O of C₃H₂O₄": 2, "H₂O": 6}, "free_energy_kJ_per_mol": 12}]}, "its_clusters_with_outer_waters": [{"hydrogen_bonds_given_to_the_outer_waters": 10, "hydrogen_bonds_taken_from_them": 8, "ωB97M-V_charge_on_them_e": 0.05, "B3LYP-D4_bonds_to_the_centre_Å": {"carboxyl O of C₃H₂O₄": [2.541], "H₂O": [2.592, 2.642, 2.655, 2.68, 2.688, 2.711, 2.715]}, "ωB97M-V_chemical_potential_less_that_with_no_outer_waters_kJ_per_mol": -6.4}], "the_first_cluster's_B3LYP-D4_atoms_Å": "Sr 0.000 0.000 0.000; O -0.852 -0.868 -2.230; C -1.437 -0.192 -3.125; O -0.902 0.758 -3.759; C -2.886 -0.555 -3.470; C -3.592 -1.272 -2.329; O -3.878 -2.494 -2.452; O -3.843 -0.595 -1.281; H -3.432 0.366 -3.720; H -2.865 -1.193 -4.367; O 2.541 0.524 0.786; O 1.369 -2.258 -0.099; O -1.905 -1.826 0.465; O -2.224 1.318 -0.185; O -0.039 -0.504 2.640; O 0.931 1.571 -1.928; O 0.515 2.361 1.237; H -2.139 -1.967 1.412; H 3.084 0.546 -0.039; H -2.870 0.728 -0.643; H 0.778 2.521 -1.718; H -0.206 0.336 3.123; H 1.433 2.065 1.385; H 1.812 -2.349 0.773; H -2.638 1.532 0.681; H 0.089 2.390 2.126; H -0.780 -1.091 2.911; H 0.763 -3.030 -0.198; H -2.715 -1.512 0.019; H 2.866 -0.219 1.327; H 0.348 1.351 -2.700; O -4.546 -0.539 2.950; H -5.256 -0.516 3.610; H -4.951 -0.920 2.116; O 3.554 0.674 -1.765; H 3.463 -0.278 -2.003; H 2.668 1.055 -1.966; O -0.855 1.987 3.560; H -0.852 2.464 4.403; H -1.792 1.974 3.239; O 3.062 -2.014 -2.247; H 2.484 -2.173 -1.462; H 3.818 -2.609 -2.130; O 0.381 4.077 -0.883; H 1.100 4.725 -0.856; H 0.424 3.603 -0.018; O -2.299 -2.015 3.167; H -2.434 -2.874 3.591; H -3.157 -1.523 3.237; O -4.548 -3.975 -0.253; H -5.169 -4.652 -0.560; H -4.317 -3.452 -1.065; O 2.391 -1.792 2.444; H 1.545 -1.378 2.738; H 2.707 -2.329 3.184; O -0.684 -4.026 -0.529; H -1.250 -3.300 -0.161; H -0.838 -4.793 0.042; O -1.821 -4.268 -3.114; H -2.561 -3.632 -3.005; H -1.378 -4.246 -2.239; O -5.513 -1.518 0.668; H -4.964 -1.117 -0.053; H -5.322 -2.475 0.549; O -3.279 1.792 2.357; H -3.796 0.981 2.603; H -3.901 2.532 2.430"}], "run_times": ["a search by a learned potential (OrbMol-v2, with a cheap continuum), with single points and forces by B3LYP-D4 in C-PCM water in PySCF, 3 runs (31 to 35 atoms): 1,089 to 1,107 s each on 16 vCPUs (AMD EPYC).", "relaxation of the likeliest forms by B3LYP-D4 in C-PCM water, in PySCF, 5 runs (28 to 35 atoms): 301 to 2,748 s each on 16 vCPUs (AMD EPYC, Intel Xeon).", "a search by a learned potential (OrbMol-v2, with a cheap continuum), with single points by B3LYP-D4 in C-PCM water in PySCF (3 atoms): 18 s on 8 vCPUs (AMD EPYC).", "relaxation of the likeliest forms by B3LYP-D4 in C-PCM water, in PySCF (3 atoms): 17 s on 4 vCPUs (AMD EPYC).", "vibrations by B3LYP-D4 in C-PCM water, in PySCF (3 atoms): 5 s on 4 vCPUs (AMD EPYC).", "def2-TZVPD single points in PySCF, in four functionals in SMD water, and in ωB97M-V also in C-PCM and a vacuum, 5 runs (3 to 26 atoms): 11 to 1,307 s each on 4 vCPUs (AMD EPYC).", "def2-TZVPD single points in PySCF, in four functionals in SMD water, and in ωB97M-V also in C-PCM and a vacuum, 9 runs (28 to 32 atoms): 680 to 1,263 s each on 8 vCPUs (AMD EPYC, Intel Xeon).", "vibrations by B3LYP-D4 in C-PCM water, in PySCF (32 atoms): 902 s on 32 vCPUs (AMD EPYC).", "vibrations by B3LYP-D4 in C-PCM water, in PySCF, 6 runs (26 to 31 atoms): 727 to 1,794 s each on 16 vCPUs (AMD EPYC, Intel Xeon).", "a search of outer waters by a learned potential (OrbMol-v2, with a cheap continuum), 4 runs (64 to 68 atoms): 1,523 to 1,642 s each on 32 vCPUs (AMD EPYC).", "relaxation with outer waters by B3LYP-D4 in C-PCM water, in PySCF, 4 runs (64 to 68 atoms): 1,082 to 2,333 s each on 32 vCPUs (AMD EPYC, Intel Xeon).", "def2-TZVPD single points in PySCF, in three functionals in SMD water, 4 runs (64 to 68 atoms): 1,160 to 1,485 s each on 32 vCPUs (AMD EPYC, Intel Xeon).", "vibrations with outer waters by B3LYP-D4 in C-PCM water, in PySCF, 12 runs (64 to 67 atoms): 2,621 to 3,995 s each on 32 vCPUs (AMD EPYC).", "a search by a learned potential (OrbMol-v2, with a cheap continuum), with single points by B3LYP-D4 in C-PCM water in PySCF (31 atoms): 480 s on 16 vCPUs (Intel Xeon)."]}